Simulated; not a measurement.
{"formula": "CsCr3V2Se8", "space_group": "C2/m", "property": "band gap", "method": {"name": "HSE06, without phonons or spin–orbit coupling", "program": "dft", "known_error": "In our tests on 44 magnetic insulators of 3d metals, HSE06 missed the measured gap, mostly an edge of absorption, by 0.7 eV on average, and was usually too wide."}, "notes": ["Whether the gap is direct is judged in the zone of the magnetic cell, which is twice as large as the crystal's primitive cell and folds its bands.", "HSE06 can open a false gap in a magnetic chalcogenide, pnictide or intermetallic compound of V, Cr, Fe, Co or Ni that is really a metal, or make a real gap far too wide: in one of our tests three times the measured one.", "The remaining notes are on the crystal's structure and ground state.", "r²SCAN can choose the wrong magnetic order, or give one to a crystal that really has none."], "caution": "The crystal's structure or ground state is in some doubt; see the notes after the results.", "structure": {"cell": {"a": 19.127, "b": 3.71, "c": 9.047, "beta": 105.6}, "sites": [["Cs", "2a", 0, 0, 0], ["Cr", "2d", 0, 0.5, 0.5], ["Cr", "4i", 0.1614, 0, 0.4882], ["V", "4i", 0.2122, 0, 0.8526], ["Se", "4i", 0.0764, 0, 0.6547], ["Se", "4i", 0.2593, 0, 0.3364], ["Se", "4i", 0.3359, 0, 0.012], ["Se", "4i", 0.4108, 0, 0.6637]], "relaxed_in": "r²SCAN", "starting_structure": "a calculated one, made by putting other elements into a structure from the Materials Project or the Crystallography Open Database and relaxing it with the learned potential PET-OMat"}, "values": {"band_gap_eV": 0.4, "gap_type": "direct", "least_direct_gap_eV": 0.4}, "ground_state": {"method": "r²SCAN", "program": "dft", "energy_above_hull_meV_per_atom": 0, "band_gap_eV": 0.37, "magnetic_order": "antiferromagnetic", "kind_of_order_is_decided_in_this_method": false}, "notes_on_the_results": {"notes": ["The remaining notes are on the crystal's structure and ground state.", "The magnetic order is undecided, since the lowest states are too close to rank with confidence.", "The gap depends on the order: in r²SCAN and on the same k-points, another state, with a net moment of 13.0 μB per formula unit, has a gap that is 0.09 eV narrower."]}, "run_times": {"this_property": ["HSE06 single point with band energies, 2 runs (28 atoms, 24 k-points, bands at 6 k-points, spin-polarised): 3.3 to 4.6 min each on 32 vCPUs (Intel Xeon).", "PBEsol+U single point, 5 runs (28 atoms, 5 k-points, spin-polarised): 30 to 36 s each on 4 vCPUs (Intel Xeon), summing to 2.8 min.", "PBEsol+U search for the lowest filling of the orbitals (28 atoms, 5 k-points, spin-polarised, light settings): 9.7 min on 16 vCPUs (Intel Xeon).", "PBEsol+U single point (28 atoms, 5 k-points, spin-polarised): 2.6 min on 4 vCPUs (Intel Xeon).", "Together these used 7.1 vCPU-hours."]}}